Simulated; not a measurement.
{"formula": "Na2Ti2Bi2O", "space_group": "I4/mmm", "property": "Bader charges", "method": {"name": "r²SCAN, with Bader's analysis of the density", "program": "our DFT code", "known_error": "In our tests on over 100 crystals, our DFT code's and VASP's mean charges of an element differed by 0.01 e in the median, and by about 0.3 e at most, in perchlorates, where our DFT code's match a calculation with all the electrons."}, "notes": ["A Bader charge is not an oxidation state: in a salt it's usually smaller, and in an alloy it also counts how the atoms share the space.", "Our own script averages the atoms' charges, and gives any maximum of the density on a bond between two like atoms of a non-metal or metalloid to those atoms.", "Electrons between the atoms, as in an electride, count as an atom's unless the density has a maximum there.", "The values leave out spin–orbit coupling.", "The remaining notes are on the crystal's structure and ground state.", "r²SCAN can give a metal moments that are too large, or that the real one lacks, and can choose the wrong order."], "caution": "The crystal's structure or ground state is in some doubt; see the notes after the results.", "values": {"mean_charges_e": {"Na": 0.81, "Ti": 1.37, "Bi": -1.47, "O": -1.43}, "mean_basin_volumes_Å3": {"Na": 10.0, "Ti": 11.6, "Bi": 46.4, "O": 13.5}}, "structure": {"cell": {"a": 4.196, "c": 16.968}, "sites": [["Na", "4e", 0, 0, 0.1807], ["Ti", "4c", 0, 0.5, 0], ["Bi", "4e", 0, 0, 0.3769], ["O", "2a", 0, 0, 0]], "relaxed_in": "r²SCAN", "starting_structure": "a calculated one, made by putting other elements into a structure from the Materials Project or the Crystallography Open Database and relaxing it with the learned potential PET-OMat"}, "ground_state": {"method": "r²SCAN", "program": "our DFT code", "energy_above_hull_meV_per_atom": 0, "magnetic_order": "antiferromagnetic"}, "notes_on_the_results": {"notes": ["The remaining notes are on the crystal's structure and ground state.", "In its magnetic order, a distortion shifts atoms by up to 0.03 Å, which is averaged out in the structure that is given."]}, "run_times": {"this_property": ["Our DFT code, r²SCAN single point with Bader charges (28 atoms, 144 k-points, spin-polarised): 86 s on 16 vCPUs (AMD EPYC)."]}}